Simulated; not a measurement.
{"formula": "Sr6RhBi2", "space_group": "P2_1/c", "property": "magnetic ground state among collinear orders", "method": {"name": "r²SCAN+rVV10", "program": "dft", "known_error": "On metals with no moment on V to Ni or in an f shell in our tests, it told rightly whether a magnet has a net moment or is an antiferromagnet in 4 of 7, gave moments to 7 of 18 that have no magnetic order, and made weak magnets' moments several times too large. Its competing phases and elements may have used any of our builds. Put on one zero, their energies agreed within 0.13 meV per atom in nine of ten, but about one magnetic run in fifty ended in another state."}, "notes": ["The moments are spins alone, and a site's is that within a sphere whose radius is about 0.4 of its atom's shortest bond.", "A label such as Sr2 counts that element's sites, in the structure's order.", "The values leave out spin–orbit coupling.", "r²SCAN+rVV10 can give a metal moments that are too large, or that the real one lacks, and can choose the wrong order."], "caution": "Some of these results are doubtful; see the notes after them.", "values": {"magnetic_order": "antiferromagnetic", "kind_of_order_is_decided_in_this_method": true, "net_moment_μB_per_formula_unit": 0.0, "site_moments_μB": {"Sr2": [0.04, -0.04, 0.0], "Sr3": [0.03, -0.03, 0.0], "Rh": [0.07, -0.07]}, "list_of_orders": [{"order": "the ground state's order", "energy_meV_per_magnetic_atom": -19.1}, {"order": "parallel spins", "energy_meV_per_magnetic_atom": 0}, {"order": "no moments", "energy_meV_per_magnetic_atom": 39}]}, "structure": {"cell": {"a": 7.62, "b": 8.699, "c": 13.126, "beta": 124.98}, "sites": [["Sr", "4e", 0.1408, 0.0324, 0.2548], ["Sr", "4e", 0.2218, 0.7006, 0.0558], ["Sr", "4e", 0.3684, 0.1718, 0.0534], ["Rh", "2a", 0, 0, 0], ["Bi", "4e", 0.2853, 0.1003, 0.746]], "relaxed_in": "r²SCAN+rVV10", "starting_structure": "a calculated one from the Alexandria database"}, "ground_state": {"method": "r²SCAN+rVV10", "program": "dft", "energy_above_hull_meV_per_atom": 82}, "notes_on_the_results": {"notes": ["By their coarse meshes of k-points, the list's energies can be several meV off.", "Spins are parallel out to 7.62 Å, and opposed in half of the Rh–Rh pairs at 7.87 Å and in half at 7.92 Å. The spins form alternating (011) layers, 6.8 Å apart.", "This is the lowest state found from six collinear starts. The list's distances and energies, per Rh, are from rougher runs with fewer k-points, on the structure relaxed from parallel spins. With the two compared states relaxed and with the full k-points, this state lies 27 meV per Rh below parallel spins. Most of the moment lies outside the spheres of the atoms that count as magnetic, so these energies aren't couplings between those atoms' spins."]}}